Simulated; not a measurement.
{"compound": "Ir(C9H15O2)3", "formula": "C27H45IrO6", "g_per_mol": 657.9, "ligands_with_charges_guessed_from_their_bond_lengths": {"C9H15O2": "CCCCC(C(C)=O)=C(C)[O-], bound by 2 O in the start"}, "crystal": "This packing is hypothetical. The start is the measured structure of Co(C9H15O2)3 (at 293 K, Cortijo et al., 2017, doi:10.1021/acs.inorgchem.6b03094; COD 4345632), with its Co replaced by Ir. A real crystal of the compound, if there is one, may pack or join in another way, which would probably make it less volatile. As it's used here, it's in P-1 and is made of molecules, with 2 C27H45IrO6 in a primitive cell.", "method": "Plane-wave PAW DFT in VASP 6.6.1, at 520 eV, without spin–orbit coupling. rev-vdW-DF2 relaxed the crystal, with its cell and in its starting symmetry unless a mode at Γ proved clearly unstable, and the free molecule. r²SCAN-D4, r²SCAN+rVV10 and, in all but the dearest crystals, PBE0-D4 are single points on those structures. The compound is taken to stay this crystal and to evaporate whole: melting, other crystal forms, the loss of a ligand and decomposition weren't calculated, so a value doesn't show that it can be sublimed. Each molecule is in a cube that keeps it over 9 Å from its images, with a dipole correction. The crystal's k-mesh is 2×2×1 for its energies, in a primitive cell of 7.8×11.9×15.4 Å, and repeats over at least 10.5 Å for its relaxation. PBE0's exact exchange is cut off at 7 Å in both phases. No larger or smaller molecule was tried in the vapour. Its vibrations weren't calculated, so it has no vapour pressure, and the crystal's stability is untested.", "known_errors": ["In a check against measurements, rev-vdW-DF2 met our marks for enthalpies and temperatures, but missed our mark for changes between like compounds. They're mostly halides, carbonyls, cyclopentadienyls and β-diketonates, with no amide or alkoxide. Some vibrations, single points and gases' shapes were redone after its first scores.", "On 69 measured crystals the enthalpy's mean error was 13% in rev-vdW-DF2, 13% in r²SCAN-D4, 19% in r²SCAN+rVV10 and 11% in PBE0-D4, with biases of +8%, +3%, +17% and +3%. Part of that is the measurements', as two of one compound differ by 13% on average, in the 39 that have several. In rev-vdW-DF2 the change between 92 like pairs was off by 14 kJ/mol (81% of its mean size), with the right sign in 40 of the 53 changes of 10 kJ/mol or more.", "On 29, the kelvins at which a measured pressure is reached were off by 8%, 12%, 8% and 12%, in that order of methods, and the pressures by a mean 1.0, 1.6, 1.0 and 1.7 powers of ten. For the 16 metal-organics, hypothetical packings included, log10 of the calculated pressure over the measured one averaged +1.2, +1.9, +0.1 and +2.4, and 9 M(acac)3's entropies of sublimation were 12 to 20% too high, which r²SCAN+rVV10's high enthalpies offset.", "Hypothetical packings were off by 24% in 25 enthalpies and 15% in 6 temperatures, in rev-vdW-DF2. The worst temperature, ZrBr4's, was off by -44%.", "A second DFT program, our DFT code, repeated 44 early crystals' static energies on the same structures. It differed by a mean 1.5% in r²SCAN+rVV10, but was always lower in rev-vdW-DF2: by 4 to 7% for compounds with carbon, and by up to 18% for halides.", "In small crystals, 680 eV (six tested) or finer grids (five) moved the static energies by 0.6% at most. Another 3 Å on the least vacuum and the mesh's least repeat (eleven) moved them by up to 0.3%, or 2% in SbI3. A larger cell for the vibrations moved six crystals' entropies by up to 1.6%, and their lowest optical modes by up to 7%, but in 39 whose first cell had forces of over 0.04 eV/Å it moved the entropy by up to 6%, and in 17 of those a low mode by 10 to 58%. ", "For a random 30 early molecules of over 35 atoms, a longer search of the gas's shapes, from another seed, gained at most 0.6 kJ/mol (0.3% of the static energy). "], "spin": {"net_unpaired_electrons": "0", "about": "The lowest that was found in r²SCAN, for the molecule in its starting shape. It's held in both phases, with the crystal's molecules parallel.", "others_in_kJ_per_mol_above_it": {"2": 204}}, "sublimation": [{"change": "Ir(C9H15O2)3, crystal → Ir(C9H15O2)3, gas", "static_energy_kJ_per_mol": {"rev-vdW-DF2": 204.0, "r²SCAN-D4": 179.6, "r²SCAN+rVV10": 208.8, "PBE0-D4": 169.9, "range": "38.9 kJ/mol, 20% of their mean size"}, "enthalpy_at_298_K_kJ_per_mol_guessed_as_2RT_less": {"rev-vdW-DF2": 199.0, "r²SCAN-D4": 174.7, "r²SCAN+rVV10": 203.9, "PBE0-D4": 164.9, "range": "39.0 kJ/mol, 21% of their mean size"}}], "parts_of_the_first_static_energy_kJ_per_mol": {"parting_the_rigid_molecules_in_rev-vdW-DF2": 221.2, "their_relaxing_in_the_gas_in_rev-vdW-DF2": -17.2, "the_D4_term_of_r²SCAN-D4": 127.7, "the_D4_term_of_PBE0-D4": 210.6}, "in_rev-vdW-DF2": {"mean_bonds_Å": {"relaxed_crystal": {"Ir–O": 2.011}, "gas": {"Ir–O": 2.007}}, "crystal": {"density_g_per_cm3": 1.618, "short_contacts_between_molecules_Å": {"C···H": 2.62, "O···H": 2.37, "H···H": 2.14}, "space_group": "P-1", "hall_symbol": "-P 1", "cell_Å_and_degrees": [7.8, 11.875, 15.352, 81.855, 77.184, 78.141], "fractional_sites": "Ir 0.3272 0.0261 0.2556; O 0.3531 0.0572 0.1213; O 0.0627 0.0871 0.2807; O 0.3570 0.1894 0.2585; O 0.3059 0.9864 0.3884; O 0.2910 0.8639 0.2510; O 0.5946 0.9784 0.2373; C 0.2225 0.1110 0.0829; C 0.9793 0.1453 0.2195; C 0.3284 0.2366 0.3330; C 0.2811 0.0636 0.4440; C 0.4169 0.7741 0.2542; C 0.6771 0.8720 0.2432; C 0.0472 0.1580 0.1259; C 0.2816 0.1837 0.4215; C 0.5983 0.7722 0.2556; C 0.2762 0.1243 0.9820; C 0.7901 0.1996 0.2575; C 0.3569 0.3604 0.3162; C 0.2544 0.0107 0.5401; C 0.3520 0.6622 0.2565; C 0.8758 0.8628 0.2345; C 0.5467 0.3191 0.0163; C 0.7201 0.3815 0.4819; C 0.1013 0.4572 0.1200; C 0.9222 0.2271 0.0664; C 0.2235 0.2604 0.4983; C 0.7196 0.6559 0.2694; C 0.6949 0.2293 0.9692; C 0.9238 0.3585 0.4536; C 0.9732 0.5002 0.2041; C 0.8115 0.1560 0.0322; C 0.0181 0.2917 0.5278; C 0.8273 0.6019 0.1840; H 0.3020 0.2126 0.9585; H 0.1712 0.1105 0.9495; H 0.3990 0.0628 0.9599; H 0.7642 0.1810 0.3308; H 0.6928 0.1659 0.2309; H 0.7681 0.2942 0.2406; H 0.4043 0.3809 0.2438; H 0.4566 0.3739 0.3527; H 0.2326 0.4210 0.3382; H 0.1137 0.0311 0.5751; H 0.3374 0.0394 0.5791; H 0.2904 0.9164 0.5396; H 0.3535 0.6114 0.3222; H 0.4362 0.6079 0.2049; H 0.2141 0.6819 0.2456; H 0.9163 0.9434 0.1995; H 0.9545 0.7902 0.1977; H 0.9127 0.8513 0.3009; H 0.4654 0.2771 0.0752; H 0.6003 0.3857 0.0401; H 0.4568 0.3652 0.9713; H 0.6685 0.3005 0.5068; H 0.6568 0.4238 0.4253; H 0.6747 0.4395 0.5359; H 0.0279 0.4379 0.0719; H 0.1942 0.3778 0.1364; H 0.1809 0.5233 0.0855; H 0.8307 0.2964 0.1029; H 0.9996 0.2726 0.0080; H 0.2807 0.2178 0.5568; H 0.2776 0.3411 0.4795; H 0.8153 0.6658 0.3099; H 0.6413 0.5931 0.3113; H 0.7812 0.2728 0.9129; H 0.6359 0.1716 0.9387; H 0.9632 0.3090 0.3942; H 0.9704 0.4420 0.4321; H 0.9113 0.4286 0.2443; H 0.0496 0.5272 0.2478; H 0.7262 0.1136 0.0895; H 0.9027 0.0855 0.9963; H 0.9865 0.3434 0.5859; H 0.9619 0.2120 0.5523; H 0.8899 0.6682 0.1369; H 0.7375 0.5739 0.1480"}, "gas": {"Ir(C9H15O2)3": {"search": "The learned potential OrbMol-v2 relaxed 40 shaken starts, with any groups turned, and no other isomer tried. DFT relaxed the shape that it has in the crystal's start, and the potential's lowest. The second ended lower, by 4.7 kJ/mol.", "ligand_atoms_at_bonding_distance": "Ir has 6 O", "dipole_D": 0.07, "structure_Å": "Ir -0.168 0.153 0.076; O 1.705 -0.014 0.777; O 0.386 0.074 -1.851; O 0.082 2.143 0.048; O -2.075 0.235 -0.541; O -0.303 -1.849 0.051; O -0.791 0.322 1.976; C 2.739 -0.146 0.012; C 1.615 -0.058 -2.230; C -0.848 2.971 -0.302; C -2.692 1.344 -0.796; C -0.657 -2.548 1.080; C -1.086 -0.696 2.718; C 2.759 -0.173 -1.403; C -2.168 2.656 -0.705; C -1.034 -2.064 2.356; C 4.021 -0.252 0.806; C 1.746 -0.063 -3.736; C -0.388 4.409 -0.214; C -4.126 1.112 -1.213; C -0.661 -4.031 0.783; C -1.538 -0.279 4.099; C 6.157 -3.516 -3.243; C -3.821 5.697 -4.465; C 0.706 -5.012 6.148; C 4.104 -0.378 -2.085; C -3.076 3.808 -1.107; C -1.369 -3.090 3.428; C 5.810 -2.047 -3.010; C -3.910 5.334 -2.983; C -0.506 -4.566 5.332; C 4.458 -1.855 -2.324; C -2.995 4.173 -2.598; C -0.155 -3.539 4.256; H 4.645 0.645 0.662; H 4.624 -1.123 0.508; H 3.769 -0.334 1.870; H 0.742 -0.092 -4.174; H 2.325 -0.925 -4.099; H 2.258 0.848 -4.087; H 0.688 4.421 -0.004; H -0.911 4.936 0.601; H -0.583 4.965 -1.143; H -4.374 1.629 -2.151; H -4.822 1.480 -0.440; H -4.283 0.034 -1.341; H -1.689 -4.428 0.790; H -0.083 -4.603 1.524; H -0.231 -4.190 -0.212; H -1.388 0.802 4.204; H -0.981 -0.800 4.892; H -2.607 -0.504 4.246; H 6.200 -4.068 -2.290; H 5.399 -4.007 -3.875; H 7.133 -3.630 -3.740; H -4.102 4.840 -5.099; H -2.795 5.989 -4.739; H -4.487 6.535 -4.720; H 1.471 -5.472 5.501; H 0.431 -5.749 6.917; H 1.177 -4.156 6.658; H 4.125 0.151 -3.051; H 4.907 0.086 -1.490; H -4.123 3.572 -0.857; H -2.839 4.704 -0.511; H -2.135 -2.689 4.112; H -1.835 -3.978 2.973; H 5.805 -1.508 -3.976; H 6.598 -1.569 -2.400; H -3.655 6.216 -2.368; H -4.953 5.075 -2.725; H -0.978 -5.444 4.855; H -1.271 -4.138 6.005; H 3.664 -2.329 -2.930; H 4.453 -2.394 -1.359; H -3.245 3.285 -3.207; H -1.950 4.423 -2.858; H 0.316 -2.656 4.727; H 0.615 -3.958 3.582"}}}, "run_times": ["r²SCAN single point on a molecule, to choose its spin, in VASP, 2 runs (79 atoms): 114 to 189 s each on 32 vCPUs (AMD EPYC, Intel Xeon).", "rev-vdW-DF2 relaxation of a crystal and its cell in VASP (158 atoms): 2,263 s on 16 vCPUs (AMD EPYC).", "single points on a crystal, up to r²SCAN+rVV10, in VASP (158 atoms): 1,132 s on 16 vCPUs (Intel Xeon).", "single points on a crystal, up to PBE0, in VASP (158 atoms): 6,713 s on 16 vCPUs (Intel Xeon).", "rev-vdW-DF2 single point on a molecule in its crystal's shape, in VASP (79 atoms): 812 s on 32 vCPUs (AMD EPYC).", "a search of a molecule's shapes, with the learned potential OrbMol-v2 (79 atoms): 268 s on 8 vCPUs (Intel Xeon).", "rev-vdW-DF2 relaxation of a molecule in VASP, 2 runs (79 atoms): 1,778 to 2,007 s each on 32 vCPUs (AMD EPYC).", "single points on a molecule, up to r²SCAN+rVV10, in VASP (79 atoms): 963 s on 32 vCPUs (AMD EPYC).", "single points on a molecule, up to PBE0, in VASP (79 atoms): 1,855 s on 32 vCPUs (Intel Xeon)."]}